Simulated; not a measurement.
{"formula": "CaSnBi", "space_group": "Cmcm", "property": "optical response and colour of a metal", "method": {"name": "r²SCAN+rVV10", "program": "dft", "known_error": "In our tests on 21 metals, its reflectance near 633 nm missed the measured one by 4 percentage points in the median, but by 19 to 28 in copper, TiN and AuAl₂, and in an earlier test by 38 in VN."}, "notes": ["The spectrum is that of independent particles, without local fields or spin–orbit coupling. The free electrons' damping isn't calculated, but taken as 0.1 eV. The transitions between bands are smeared by 0.1 eV, and their lifetimes, which would smooth peaks and dips, are left out.", "A reflectance is a flat surface's at normal incidence, and the colour is that of its mirror reflection in daylight. They and ε are means over polarisations. The film is free-standing and has that mean ε, and the sunlight is AM1.5G. The sphere is far smaller than the wavelength, and a value for a range is a mean over photon energy.", "The lowest plasmon is taken as the first energy at which ε₁ rises through zero with an ε₂ under 2, or under 5 if that zero is sharp. The strongest peak of energy loss can lie far higher. Over 8 eV ε₁ often grazes zero, so the plasmon can be many eV wide, and another zero could have counted. Its energy hasn't been tested against measurement."], "values": {"unscreened_plasma_energy_of_free_electrons_eV": 5.78, "least_unscreened_plasma_energy_over_polarisations_eV": 5.27, "polarisation_of_plasmon_and_onset": "along c", "lowest_plasmon_eV": 13.09, "interband_onset_eV": null, "reflectance_percent": {"450 nm": 66, "550 nm": 66, "633 nm": 69, "650 nm": 69}, "permittivity_at_633_nm": {"ε1": -13, "ε2": 20}, "interband_ε2": {"0.5 eV": 70, "0.75 eV": 45, "1 eV": 31, "1.25 eV": 24, "1.5 eV": 25, "2 eV": 18, "3 eV": 6.9, "5 eV": 5.4}, "plasmonic_quality_−ε1/ε2_at_633_nm": 0.68, "colour_CIELAB": {"L*": 85, "a*": 1, "b*": 0, "C*": 1}, "sunlight_absorbed_by_an_opaque_piece_percent": 29, "daylight_through_a_10_nm_film_percent": 24, "width_of_hyperbolic_range_eV": 0.0, "absorption_of_a_small_sphere_in_water_um2_per_um3": {"400 to 700 nm": 18, "700 to 1350 nm": 4.3}, "mean_interband_ε2_from_800_to_2500_nm": 35}, "structure": {"cell": {"a": 4.578, "b": 16.971, "c": 4.435}, "sites": [["Ca", "4c", 0, 0.0974, 0.25], ["Sn", "4c", 0, 0.7434, 0.25], ["Bi", "4c", 0, 0.4297, 0.25]], "relaxed_in": "r²SCAN+rVV10", "starting_structure": "a calculated one from the Alexandria database"}, "ground_state": {"method": "r²SCAN+rVV10", "program": "dft", "energy_above_hull_meV_per_atom": 72, "magnetic_order": "none"}, "notes_on_the_results": {"notes": ["The free electrons' plasma energy is 5.78 eV (5.3 along a, 5.3 along b and 6.7 along c). The plasmon is given for light polarised along c, where the crystal conducts best. With the transitions between bands, the lowest plasmon lies at 13.09 eV, where that polarisation's ε₁ rises through zero and ε₂, with the free electrons' part, is 0.44.", "For light polarised along c, the ε₂ of the transitions between bands is already over 1 at 0.3 eV, the lowest energy that is looked at, so no onset is given. A clear window, in which it stays under 1 just above the plasmon, is looked for only where the plasmon lies under 5 eV.", "At 633 nm, by axis, ε is −5.6 + 13i along a, −17 + 33i along b and −17 + 12i along c. Depending on the polarisation, it reflects 57% along a, 72% along b and 77% along c, a contrast of 20 points.", "The absorption of a small sphere of it in water has no strong, clear peak between 0.5 and 5 eV, but rises to 97 μm² per μm³ by 5 eV. The sphere's plasmon needs ε₁ near −3.5 and a small ε₂.", "From 1.23 eV to 1.40 eV, ε₁ is negative for one polarisation and positive for another. But to count as hyperbolic it has to be larger in size than ε₂ in both, and no such range is 0.05 eV wide. Within that stretch it comes nearest at 1.32 eV, where ε is −16 + 15i along a, 1.2 + 36i along b and −35 + 25i along c."]}, "run_times": {"this_property": ["r²SCAN+rVV10 single point with independent-particle optics (6 atoms, 384 k-points, 192-point k-mesh for the optics, 98 bands, k·p interpolation between the k-points): 73 s on 4 vCPUs (AMD EPYC)."]}}